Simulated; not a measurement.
{"formula": "Hf4Se5S", "space_group": "C2/m", "property": "Bader charges", "method": {"name": "r²SCAN, with Bader's analysis of the density", "program": "our DFT code", "known_error": "In our tests on over 100 crystals, our DFT code's and VASP's mean charges of an element differed by 0.01 e in the median, and by about 0.3 e at most, in perchlorates, where our DFT code's match a calculation with all the electrons."}, "notes": ["Sites are numbered by element in the order of the structure's list, and are given only where an element's atoms differ by 0.05 e or more.", "A Bader charge is not an oxidation state: in a salt it's usually smaller, and in an alloy it also counts how the atoms share the space.", "Our own script averages the atoms' charges, and gives any maximum of the density on a bond between two like atoms of a non-metal or metalloid to those atoms.", "Electrons between the atoms, as in an electride, count as an atom's unless the density has a maximum there.", "The values leave out spin–orbit coupling."], "values": {"mean_charges_e": {"Hf": 1.87, "Se": -1.11, "S": -1.94}, "charges_of_unlike_sites_e": {"Hf1": 1.92, "Hf2": 1.83, "Se1": -1.17, "Se2": -1.16, "Se3": -1.03}, "mean_basin_volumes_Å3": {"Hf": 13.5, "Se": 29.3, "S": 20.9}}, "structure": {"cell": {"a": 16.359, "b": 3.729, "c": 7.441, "beta": 102.5}, "sites": [["Hf", "4i", 0.1554, 0, 0.5795], ["Hf", "4i", 0.5002, 0, 0.7276], ["Se", "2a", 0, 0, 0], ["Se", "4i", 0.329, 0, 0.6751], ["Se", "4i", 0.3345, 0, 0.1651], ["S", "2c", 0, 0, 0.5]], "relaxed_in": "r²SCAN", "starting_structure": "a calculated one from the Alexandria database"}, "ground_state": {"method": "r²SCAN", "program": "our DFT code", "energy_above_hull_meV_per_atom": 81, "magnetic_order": "none"}, "run_times": {"this_property": ["Our DFT code, r²SCAN single point with Bader charges (10 atoms, 450 k-points): 32 s on 16 vCPUs (Intel Xeon)."]}}